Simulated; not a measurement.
{"formula": "GeS2", "space_group": "I4_1/acd", "property": "point defect", "of": {"defect": "Al on Ge's site"}, "method": {"name": "r²SCAN+rVV10 supercell at one k-point, searched from several starting structures in PBEsol, corrected for its size, and set against HSE06's band edges", "program": "VASP 6.6.1, with our DFT code for the band edges and the permittivity, and pydefect 0.10.1 for the correction", "known_error": "Twenty-four acceptors' levels were 0.26 eV from measured ones on average, and mostly too deep, and localised holes were up to 0.8 eV too deep; formation energies were 0.5 eV off for Schottky and Frenkel pairs, nearly all in halides, and a like calculation of neutral oxygen vacancies was 0.8 eV off."}, "notes": ["Charges from +3 to −1 were calculated, in a supercell of 48 atoms whose images lie 11.0 Å apart. There, at one mean-value k-point, away from Γ, VASP relaxed 17 defect structures with PBEsol, and then, with r²SCAN+rVV10, the best at each charge that the defect held. A relaxation stops, often at its first step in the second functional, once it is predicted to gain under 4 meV more in the first or 8 meV in the second, and that gain is counted. One that runs out of steps may have up to 50 meV left. The size correction (after Kumagai and Oba) uses a static permittivity of 6.4 to 6.8 by axis.", "The remaining notes are on the crystal's structure and ground state.", "The gap in r²SCAN+rVV10 is typically 20 to 30% too narrow, by our tests."], "caution": "Some of these results are doubtful; see the notes after them.", "structure": {"origin_choice": 2, "cell": {"a": 11.046, "c": 18.837}, "sites": [["Ge", "32g", 0.0943, 0.1247, 0.3109], ["S", "16d", 0, 0.25, 0.0137], ["S", "16e", 0.2125, 0, 0.25], ["S", "32g", 0.0307, 0.0136, 0.8759]], "relaxed_in": "r²SCAN+rVV10", "starting_structure": "a calculated one from the Materials Project"}, "values": {"host_band_gap_eV": 3.36, "stable_charges": [0, -1], "further_charges_may_be_stable": true, "transition_levels": [{"charges": "0/-1", "above_valence_band_eV": 1.01, "below_conduction_band_eV": 2.34, "kind": "hole localised at the defect"}], "formation_energy_with_fermi_level_at_valence_band_top_eV": {"+1": 1.35, "0": 1.07, "-1": 2.08}, "formation_energy_with_fermi_level_in_mid_gap_eV": 0.41, "growth_for_these_energies": {"favours_the_defect": "most", "chemical_potentials_from_elements_at_0_K_eV": {"Al": -3.15, "Ge": -1.19}, "in_equilibrium_with": ["elemental S", "solid Al₂S₃ from the Materials Project"]}, "unpaired_electrons": {"0": 1, "-1": 0}, "capture_of_a_carrier": {"charge_before": 0, "captures": "electron", "zero_phonon_line_eV": 2.34, "relaxation_energy_eV": 0.84, "mean_phonon_energy_meV": 30, "huang_rhys_factor": 28.0, "classical_barrier_to_nonradiative_capture_eV": 0.68, "emission_peak_if_radiative_eV": 1.51, "emission_width_at_300_K_eV": 0.52}}, "ground_state": {"method": "r²SCAN+rVV10", "program": "our DFT code", "energy_above_hull_meV_per_atom": 0, "magnetic_order": "none"}, "notes_on_the_results": {"notes": ["Aligned by the mean electrostatic potential, HSE06's valence-band top lies 0.47 eV below r²SCAN+rVV10's, and its conduction-band bottom 0.31 eV above r²SCAN+rVV10's, whose gap is 2.58 eV with the supercell's settings. Unless it is said below, a deep level stays put while those edges move, so its depth changes by that edge's shift.", "At the level (0/−1) the hole is localised on a pair of S that were 3.75 Å apart. Its energy is taken from the orbital that it empties, in the distorted cell with that orbital filled, since r²SCAN would spread it out, and moves with the valence-band top from r²SCAN to HSE06. It isn't known whether the defect can turn positive, since no starting structure put a second hole into the first one's distortion.", "At a charge of −1, it has 4 S at 2.24 Å, where Ge had 4 S at 2.22 Å. At a charge of 0 the defect has the localised hole. It is shared by two S, which close from 3.75 to 3.10 Å and hold 45% and 43% of its orbital.", "At a charge of +1 it or the atoms near it can rearrange, but the best such structure that was found misses being stable by 0.28 eV where it comes nearest: it has 4 S at 2.20 to 2.35 Å, where Ge had 4 S at 2.22 Å, and lies 0.5 Å off the site, and one S atom has moved 1.4 Å off its site, and two S have formed a bond of 2.11 Å.", "At a charge of 0 the defect can capture an electron from the conduction-band bottom, which frees 2.34 eV. The atoms then move, by 4.9 amu^½ Å in mass-weighted distance, and give 0.84 eV to phonons, so the emission peaks at 1.51 eV. Of that relaxation, 0.08 eV is the correction for the cell's size, mostly for the ions' polarisation beyond it. The motion and its forces are only those within the cell. By the forces that set off that motion, the phonons' mean energy is 30 meV, and so the Huang–Rhys factor is 28. That makes the band 0.37 eV wide at half its height in the cold, and 0.52 eV at 300 K. The two states' parabolas cross 0.68 eV up, which is the classical barrier to capture without light. Any error in HSE06's gap passes into these energies. Stiff modes rule the phonons' mean energy, so the Huang–Rhys factor is a lower bound. In our tests in GaN, this method's emission peaks were 0.15 to 0.9 eV too low.", "With the Fermi level less than 1.27 eV below the conduction-band bottom its energy is below zero, so it would form until it had pushed the Fermi level back.", "Only the nearest neighbours are listed, so longer bonds may be left out. HSE06 often makes so wide a gap too narrow, by a few tenths of an eV or, in the widest, by over 2 eV, so levels may lie further from one edge or both than is given, and one just inside the true gap may be missed. The edges' error also passes into the formation energies of charged states, and of those with a shallow or localised carrier.", "Another form of this crystal is 2 meV per atom lower, so this one may be unstable to a distortion that this supercell can't hold."]}, "run_times": {"this_property": ["Our DFT code, r²SCAN single point (48 atoms, 2×2×2 k-mesh): 22 s on 4 vCPUs (AMD EPYC).", "Our DFT code, r²SCAN single point (48 atoms, 32 k-points): 20 s on 16 vCPUs (AMD EPYC).", "Our DFT code, r²SCAN single point with band energies, 4 runs (48 atoms): from 15 s (16 k-points, bands at 4 k-points) to 40 s (2×2×2 k-mesh, bands at 31 k-points) on 16 vCPUs (AMD EPYC), summing to 99 s.", "Our DFT code, HSE06 single point with band energies (48 atoms, 9 k-points, bands at 2 k-points): 3.8 min on 32 vCPUs (AMD EPYC).", "Our DFT code, r²SCAN DFPT Γ-point phonons, permittivity and Born charges with their ground state (48 atoms, 16 k-points, further k-points of its own for the field's response): 4.5 min on 16 vCPUs (AMD EPYC).", "pydefect, finite-size charge corrections, 26 runs: 2 to 4 s each on 4 vCPUs, summing to 71 s.", "Its runs, timed or not, include those on the perfect crystal, and any on an element, but not those behind its hull of competing phases."]}}